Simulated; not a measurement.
{"formula": "Y3Sc4Ga4", "space_group": "Immm", "property": "magnetic ground state among collinear orders", "method": {"name": "r²SCAN", "program": "dft", "known_error": "On metals with no moment on V to Ni or in an f shell in our tests, it told rightly whether a magnet has a net moment or is an antiferromagnet in 4 of 7, gave moments to 7 of 18 that have no magnetic order, and made weak magnets' moments several times too large. Its competing phases and elements may have used any of our builds. Put on one zero, their energies agreed within 0.13 meV per atom in nine of ten, but about one magnetic run in fifty ended in another state."}, "notes": ["The moments are spins alone, and a site's is that within a sphere whose radius is about 0.4 of its atom's shortest bond.", "A label such as Y2 counts that element's sites, in the structure's order.", "r²SCAN can give a metal moments that are too large, or that the real one lacks, and can choose the wrong order."], "caution": "Some of these results are doubtful; see the notes after them.", "structure": {"cell": {"a": 4.527, "b": 7.45, "c": 15.232}, "sites": [["Y", "2a", 0, 0, 0], ["Y", "4j", 0.5, 0, 0.3868], ["Sc", "8l", 0, 0.2949, 0.3268], ["Ga", "4h", 0, 0.1819, 0.5], ["Ga", "4i", 0, 0, 0.21]], "relaxed_in": "r²SCAN", "starting_structure": "a calculated one from the Alexandria database"}, "values": {"magnetic_order": "antiferromagnetic", "kind_of_order_is_decided_in_this_method": false, "net_moment_μB_per_formula_unit": 0.0, "site_moments_μB": {"Y2": [0.16, -0.16], "Sc": [0.26, -0.26], "Ga2": [0.04, -0.04]}, "list_of_orders": [{"order": "the ground state's order (spins opposed in none of the Sc–Sc pairs at 3.32 Å, all of the Y2–Y2 pairs at 3.45 Å and none of the Sc–Sc pairs at 4.36 Å)", "energy_meV_per_magnetic_atom": -0.5}, {"order": "parallel spins (0.1 μB on Y)", "energy_meV_per_magnetic_atom": 0}, {"order": "spins opposed in 1/4 of the Sc–Sc pairs at 3.32 Å and none at 4.36 Å (0.1 μB on Y)", "energy_meV_per_magnetic_atom": 9.0}]}, "ground_state": {"method": "r²SCAN", "program": "dft", "energy_above_hull_meV_per_atom": 99}, "notes_on_the_results": {"notes": ["By their coarse meshes of k-points, the list's energies can be several meV off.", "The magnetic order is undecided, since the lowest states are too close to rank with confidence. One of them has a net moment of 2.5 μB per formula unit, and the values are for another. Spins are parallel out to 3.32 Å, and opposed in all of the Y2–Y2 pairs at 3.45 Å and in none of the Sc–Y2 pairs at 3.59 Å.", "This is the lowest state found from 19 collinear starts. The list's distances and energies, per magnetic atom, are from rougher runs with fewer k-points, on the structure relaxed from parallel spins. With the two compared states relaxed and with the full k-points, this state lies 0.6 meV per magnetic atom below parallel spins. The list leaves out further states, from +15.1 up. The atoms that count as magnetic here are 2/3 of the Y and all of the Sc."]}}